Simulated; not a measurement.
{"series": "dissociative adsorption, as the site's atoms change (reaction: Si₂H₆(g) → Si₂H₅* + H*; crystal: Si; face: (001)-2×1; cover of the other sites: none; site: neighbouring atoms of two dimers in one row)", "what_changes": "the site's atoms", "about": "These values are gathered from the members' own records, and the series may have further members that aren't given here. A pair of members is compared in the methods that have both. The methods disagree on it if two put it in opposite orders, each by more than any stated margin, and it's otherwise too close to tell if one is within that margin. Signs are counted likewise. A percentage is null where the mean size is within the margin. Agreement between methods doesn't show that they're right.", "quantities": [{"quantity": "the barrier from the lowest earlier minimum on the surface to the saddle, in eV", "methods_and_checks": ["Plane-wave PAW DFT on slabs in the DFT code, with no zero-point terms. A learned potential proposed the structures, r²SCAN+rVV10 converged them, and any other method is a single point on those. This sort of step missed our check against measurements. Against 3 measured activation energies of hydrides' and HCl's sticking on Si(001) and Ge(001), with zero-point terms added and the lowest of our mechanisms for each, r²SCAN+rVV10 was off by 0.33 eV on average (98% of their mean size), and too low in each. On the same structures the error was 0.26 eV (77%) in HSE06-D3(BJ), 0.21 eV (62%) in rev-vdW-DF2, 0.19 eV (57%) in RPBE. An apparent activation energy of sticking is only a rough measure of the saddle's energy from the gas. RPBE has no dispersion term, so can put a state that dispersion binds, as it does a large adsorbed molecule, far too high. The methods' agreement is therefore also counted without it."], "members": [{"member": "at neighbouring atoms of two dimers in one row (bare Ge and bare Ge)", "note": "Its own record lists a doubt.", "r²SCAN+rVV10": 0.54, "HSE06-D3(BJ)": 0.64, "rev-vdW-DF2": 0.55, "RPBE": 0.59}, {"member": "at neighbouring atoms of two dimers in one row (bare Si and bare Ge)", "note": "Its own record lists a doubt.", "r²SCAN+rVV10": 0.45, "HSE06-D3(BJ)": 0.56, "rev-vdW-DF2": 0.47, "RPBE": 0.39}, {"member": "at neighbouring atoms of two dimers in one row (bare Si and bare Si)", "note": "Its own record lists a doubt.", "r²SCAN+rVV10": 0.12, "HSE06-D3(BJ)": 0.21, "rev-vdW-DF2": 0.19, "RPBE": 0.11}], "agreement": {"margin": 0.03, "all methods but RPBE": {"on_each_member's_sign": {"agree": 3, "disagree": 0}, "on_each_pair's_order": {"agree": 3, "disagree": 0}}, "all methods": {"on_each_member's_sign": {"agree": 3, "disagree": 0}, "on_each_pair's_order": {"agree": 3, "disagree": 0}}, "HSE06-D3(BJ) against r²SCAN+rVV10": {"on_each_member's_sign": {"agree": 3, "disagree": 0}, "on_each_pair's_order": {"agree": 3, "disagree": 0}, "mean_difference": 0.1, "mean_absolute_difference_as_percent_of_the_mean_size": 27.0, "mean_absolute_difference_in_changes_between_members_as_percent_of_their_mean_size": 4.8}, "rev-vdW-DF2 against r²SCAN+rVV10": {"on_each_member's_sign": {"agree": 3, "disagree": 0}, "on_each_pair's_order": {"agree": 3, "disagree": 0}, "mean_difference": 0.0333, "mean_absolute_difference_as_percent_of_the_mean_size": 9.0, "mean_absolute_difference_in_changes_between_members_as_percent_of_their_mean_size": 14.3}, "RPBE against r²SCAN+rVV10": {"on_each_member's_sign": {"agree": 3, "disagree": 0}, "on_each_pair's_order": {"agree": 3, "disagree": 0}, "mean_difference": -0.00667, "mean_absolute_difference_as_percent_of_the_mean_size": 10.8, "mean_absolute_difference_in_changes_between_members_as_percent_of_their_mean_size": 26.2}}}, {"quantity": "the largest rise on the whole way from the reactants to the products, any desorption included, in eV", "methods_and_checks": ["Plane-wave PAW DFT on slabs in the DFT code, with no zero-point terms. A learned potential proposed the structures, r²SCAN+rVV10 converged them, and any other method is a single point on those. This sort of step missed our check against measurements. Against 3 measured activation energies of hydrides' and HCl's sticking on Si(001) and Ge(001), with zero-point terms added and the lowest of our mechanisms for each, r²SCAN+rVV10 was off by 0.33 eV on average (98% of their mean size), and too low in each. On the same structures the error was 0.26 eV (77%) in HSE06-D3(BJ), 0.21 eV (62%) in rev-vdW-DF2, 0.19 eV (57%) in RPBE. An apparent activation energy of sticking is only a rough measure of the saddle's energy from the gas. RPBE has no dispersion term, so can put a state that dispersion binds, as it does a large adsorbed molecule, far too high. The methods' agreement is therefore also counted without it."], "members": [{"member": "at neighbouring atoms of two dimers in one row (bare Ge and bare Ge)", "note": "Its own record lists a doubt.", "r²SCAN+rVV10": 0.54, "HSE06-D3(BJ)": 0.64, "rev-vdW-DF2": 0.55, "RPBE": 0.75}, {"member": "at neighbouring atoms of two dimers in one row (bare Si and bare Ge)", "note": "Its own record lists a doubt.", "r²SCAN+rVV10": 0.45, "HSE06-D3(BJ)": 0.56, "rev-vdW-DF2": 0.47, "RPBE": 0.55}, {"member": "at neighbouring atoms of two dimers in one row (bare Si and bare Si)", "note": "Its own record lists a doubt.", "r²SCAN+rVV10": 0.12, "HSE06-D3(BJ)": 0.21, "rev-vdW-DF2": 0.19, "RPBE": 0.25}], "agreement": {"margin": 0.03, "all methods but RPBE": {"on_each_member's_sign": {"agree": 3, "disagree": 0}, "on_each_pair's_order": {"agree": 3, "disagree": 0}}, "all methods": {"on_each_member's_sign": {"agree": 3, "disagree": 0}, "on_each_pair's_order": {"agree": 3, "disagree": 0}}, "HSE06-D3(BJ) against r²SCAN+rVV10": {"on_each_member's_sign": {"agree": 3, "disagree": 0}, "on_each_pair's_order": {"agree": 3, "disagree": 0}, "mean_difference": 0.1, "mean_absolute_difference_as_percent_of_the_mean_size": 27.0, "mean_absolute_difference_in_changes_between_members_as_percent_of_their_mean_size": 4.8}, "rev-vdW-DF2 against r²SCAN+rVV10": {"on_each_member's_sign": {"agree": 3, "disagree": 0}, "on_each_pair's_order": {"agree": 3, "disagree": 0}, "mean_difference": 0.0333, "mean_absolute_difference_as_percent_of_the_mean_size": 9.0, "mean_absolute_difference_in_changes_between_members_as_percent_of_their_mean_size": 14.3}, "RPBE against r²SCAN+rVV10": {"on_each_member's_sign": {"agree": 3, "disagree": 0}, "on_each_pair's_order": {"agree": 3, "disagree": 0}, "mean_difference": 0.147, "mean_absolute_difference_as_percent_of_the_mean_size": 39.6, "mean_absolute_difference_in_changes_between_members_as_percent_of_their_mean_size": 26.2}}}, {"quantity": "the saddle's energy from the gas, in eV", "methods_and_checks": ["Plane-wave PAW DFT on slabs in the DFT code, with no zero-point terms. A learned potential proposed the structures, r²SCAN+rVV10 converged them, and any other method is a single point on those. This sort of step missed our check against measurements. Against 3 measured activation energies of hydrides' and HCl's sticking on Si(001) and Ge(001), with zero-point terms added and the lowest of our mechanisms for each, r²SCAN+rVV10 was off by 0.33 eV on average (98% of their mean size), and too low in each. On the same structures the error was 0.26 eV (77%) in HSE06-D3(BJ), 0.21 eV (62%) in rev-vdW-DF2, 0.19 eV (57%) in RPBE. An apparent activation energy of sticking is only a rough measure of the saddle's energy from the gas. RPBE has no dispersion term, so can put a state that dispersion binds, as it does a large adsorbed molecule, far too high. The methods' agreement is therefore also counted without it."], "members": [{"member": "at neighbouring atoms of two dimers in one row (bare Ge and bare Ge)", "note": "Its own record lists a doubt.", "r²SCAN+rVV10": -0.08, "HSE06-D3(BJ)": -0.17, "rev-vdW-DF2": -0.02, "RPBE": 0.75}, {"member": "at neighbouring atoms of two dimers in one row (bare Si and bare Ge)", "note": "Its own record lists a doubt.", "r²SCAN+rVV10": -0.16, "HSE06-D3(BJ)": -0.25, "rev-vdW-DF2": -0.11, "RPBE": 0.55}, {"member": "at neighbouring atoms of two dimers in one row (bare Si and bare Si)", "note": "Its own record lists a doubt.", "r²SCAN+rVV10": -0.51, "HSE06-D3(BJ)": -0.62, "rev-vdW-DF2": -0.42, "RPBE": 0.25}], "agreement": {"margin": 0.03, "all methods but RPBE": {"on_each_member's_sign": {"agree": 2, "disagree": 0, "too_close_to_tell": 1}, "on_each_pair's_order": {"agree": 3, "disagree": 0}}, "all methods": {"on_each_member's_sign": {"agree": 0, "disagree": 3}, "on_each_pair's_order": {"agree": 3, "disagree": 0}}, "HSE06-D3(BJ) against r²SCAN+rVV10": {"on_each_member's_sign": {"agree": 3, "disagree": 0}, "on_each_pair's_order": {"agree": 3, "disagree": 0}, "mean_difference": -0.0967, "mean_absolute_difference_as_percent_of_the_mean_size": 38.7, "mean_absolute_difference_in_changes_between_members_as_percent_of_their_mean_size": 4.7}, "rev-vdW-DF2 against r²SCAN+rVV10": {"on_each_member's_sign": {"agree": 2, "disagree": 0, "too_close_to_tell": 1}, "on_each_pair's_order": {"agree": 3, "disagree": 0}, "mean_difference": 0.0667, "mean_absolute_difference_as_percent_of_the_mean_size": 26.7, "mean_absolute_difference_in_changes_between_members_as_percent_of_their_mean_size": 9.3}, "RPBE against r²SCAN+rVV10": {"on_each_member's_sign": {"agree": 0, "disagree": 3}, "on_each_pair's_order": {"agree": 3, "disagree": 0}, "mean_difference": 0.767, "mean_absolute_difference_as_percent_of_the_mean_size": 306.7, "mean_absolute_difference_in_changes_between_members_as_percent_of_their_mean_size": 27.9}}}, {"quantity": "the adsorption energy, in eV", "methods_and_checks": ["Plane-wave PAW DFT on slabs in the DFT code, with no zero-point terms. A learned potential proposed the structures, r²SCAN+rVV10 converged them, and any other method is a single point on those. This sort of step missed our check against measurements. Against 3 measured activation energies of hydrides' and HCl's sticking on Si(001) and Ge(001), with zero-point terms added and the lowest of our mechanisms for each, r²SCAN+rVV10 was off by 0.33 eV on average (98% of their mean size), and too low in each. On the same structures the error was 0.26 eV (77%) in HSE06-D3(BJ), 0.21 eV (62%) in rev-vdW-DF2, 0.19 eV (57%) in RPBE. An apparent activation energy of sticking is only a rough measure of the saddle's energy from the gas. RPBE has no dispersion term, so can put a state that dispersion binds, as it does a large adsorbed molecule, far too high. The methods' agreement is therefore also counted without it."], "members": [{"member": "at neighbouring atoms of two dimers in one row (bare Ge and bare Ge)", "note": "Its own record lists a doubt.", "r²SCAN+rVV10": -0.62, "HSE06-D3(BJ)": -0.81, "rev-vdW-DF2": -0.58, "RPBE": 0.16}, {"member": "at neighbouring atoms of two dimers in one row (bare Si and bare Ge)", "note": "Its own record lists a doubt.", "r²SCAN+rVV10": -0.62, "HSE06-D3(BJ)": -0.81, "rev-vdW-DF2": -0.58, "RPBE": 0.16}, {"member": "at neighbouring atoms of two dimers in one row (bare Si and bare Si)", "note": "Its own record lists a doubt.", "r²SCAN+rVV10": -0.63, "HSE06-D3(BJ)": -0.83, "rev-vdW-DF2": -0.61, "RPBE": 0.13}], "agreement": {"margin": 0.03, "all methods but RPBE": {"on_each_member's_sign": {"agree": 3, "disagree": 0}, "on_each_pair's_order": {"agree": 0, "disagree": 0, "too_close_to_tell": 3}}, "all methods": {"on_each_member's_sign": {"agree": 0, "disagree": 3}, "on_each_pair's_order": {"agree": 0, "disagree": 0, "too_close_to_tell": 3}}, "HSE06-D3(BJ) against r²SCAN+rVV10": {"on_each_member's_sign": {"agree": 3, "disagree": 0}, "on_each_pair's_order": {"agree": 0, "disagree": 0, "too_close_to_tell": 3}, "mean_difference": -0.193, "mean_absolute_difference_as_percent_of_the_mean_size": 31.0, "mean_absolute_difference_in_changes_between_members_as_percent_of_their_mean_size": null}, "rev-vdW-DF2 against r²SCAN+rVV10": {"on_each_member's_sign": {"agree": 3, "disagree": 0}, "on_each_pair's_order": {"agree": 0, "disagree": 0, "too_close_to_tell": 3}, "mean_difference": 0.0333, "mean_absolute_difference_as_percent_of_the_mean_size": 5.3, "mean_absolute_difference_in_changes_between_members_as_percent_of_their_mean_size": null}, "RPBE against r²SCAN+rVV10": {"on_each_member's_sign": {"agree": 0, "disagree": 3}, "on_each_pair's_order": {"agree": 0, "disagree": 0, "too_close_to_tell": 3}, "mean_difference": 0.773, "mean_absolute_difference_as_percent_of_the_mean_size": 124.1, "mean_absolute_difference_in_changes_between_members_as_percent_of_their_mean_size": null}}}, {"quantity": "the reaction energy, in eV", "methods_and_checks": ["Plane-wave PAW DFT on slabs in the DFT code, with no zero-point terms. A learned potential proposed the structures, r²SCAN+rVV10 converged them, and any other method is a single point on those. This sort of step missed our check against measurements. Against 3 measured activation energies of hydrides' and HCl's sticking on Si(001) and Ge(001), with zero-point terms added and the lowest of our mechanisms for each, r²SCAN+rVV10 was off by 0.33 eV on average (98% of their mean size), and too low in each. On the same structures the error was 0.26 eV (77%) in HSE06-D3(BJ), 0.21 eV (62%) in rev-vdW-DF2, 0.19 eV (57%) in RPBE. An apparent activation energy of sticking is only a rough measure of the saddle's energy from the gas. RPBE has no dispersion term, so can put a state that dispersion binds, as it does a large adsorbed molecule, far too high. The methods' agreement is therefore also counted without it."], "members": [{"member": "at neighbouring atoms of two dimers in one row (bare Ge and bare Ge)", "note": "Its own record lists a doubt.", "r²SCAN+rVV10": -1.79, "HSE06-D3(BJ)": -1.9, "rev-vdW-DF2": -1.29, "RPBE": -0.58}, {"member": "at neighbouring atoms of two dimers in one row (bare Si and bare Ge)", "note": "Its own record lists a doubt.", "r²SCAN+rVV10": -2.09, "HSE06-D3(BJ)": -2.19, "rev-vdW-DF2": -1.62, "RPBE": -0.92}, {"member": "at neighbouring atoms of two dimers in one row (bare Si and bare Si)", "note": "Its own record lists a doubt. In RPBE another of its products lies lower.", "r²SCAN+rVV10": -2.43, "HSE06-D3(BJ)": -2.53, "rev-vdW-DF2": -2.02, "RPBE": -1.33}], "agreement": {"margin": 0.03, "all methods but RPBE": {"on_each_member's_sign": {"agree": 3, "disagree": 0}, "on_each_pair's_order": {"agree": 3, "disagree": 0}}, "all methods": {"on_each_member's_sign": {"agree": 3, "disagree": 0}, "on_each_pair's_order": {"agree": 3, "disagree": 0}}, "HSE06-D3(BJ) against r²SCAN+rVV10": {"on_each_member's_sign": {"agree": 3, "disagree": 0}, "on_each_pair's_order": {"agree": 3, "disagree": 0}, "mean_difference": -0.103, "mean_absolute_difference_as_percent_of_the_mean_size": 4.9, "mean_absolute_difference_in_changes_between_members_as_percent_of_their_mean_size": 1.6}, "rev-vdW-DF2 against r²SCAN+rVV10": {"on_each_member's_sign": {"agree": 3, "disagree": 0}, "on_each_pair's_order": {"agree": 3, "disagree": 0}, "mean_difference": 0.46, "mean_absolute_difference_as_percent_of_the_mean_size": 21.9, "mean_absolute_difference_in_changes_between_members_as_percent_of_their_mean_size": 14.1}, "RPBE against r²SCAN+rVV10": {"on_each_member's_sign": {"agree": 3, "disagree": 0}, "on_each_pair's_order": {"agree": 3, "disagree": 0}, "mean_difference": 1.16, "mean_absolute_difference_as_percent_of_the_mean_size": 55.2, "mean_absolute_difference_in_changes_between_members_as_percent_of_their_mean_size": 17.2}}}]}